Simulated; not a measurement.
{"formula": "RbPaAs2", "space_group": "R-3m", "property": "Bader charges", "method": {"name": "r²SCAN+rVV10, with Bader's analysis of the density", "program": "our DFT code", "known_error": "In our tests on over 100 crystals, our DFT code's and VASP's mean charges of an element differed by 0.01 e in the median, and by about 0.3 e at most, in perchlorates, where our DFT code's match a calculation with all the electrons."}, "notes": ["A Bader charge is not an oxidation state: in a salt it's usually smaller, and in an alloy it also counts how the atoms share the space.", "Our own script averages the atoms' charges, and gives any maximum of the density on a bond between two like atoms of a non-metal or metalloid to those atoms.", "The values leave out spin–orbit coupling.", "The remaining notes are on the crystal's structure and ground state.", "Few compounds of Pa have been made, so a missing competing phase is likelier than usual.", "The gap in r²SCAN+rVV10 is typically 20 to 30% too narrow, by our tests."], "values": {"mean_charges_e": {"Rb": 0.75, "Pa": 1.91, "As": -1.33}, "mean_basin_volumes_Å3": {"Rb": 29.4, "Pa": 22.0, "As": 36.4}}, "structure": {"cell": {"a": 4.267, "c": 23.606}, "sites": [["Rb", "3a", 0, 0, 0], ["Pa", "3b", 0, 0, 0.5], ["As", "6c", 0, 0, 0.2272]], "relaxed_in": "r²SCAN+rVV10", "starting_structure": "a calculated one from the Alexandria database"}, "ground_state": {"method": "r²SCAN+rVV10", "program": "our DFT code", "energy_above_hull_meV_per_atom": 0, "magnetic_order": "none"}, "run_times": {"this_property": ["Our DFT code, r²SCAN+rVV10 single point with Bader charges (4 atoms, 392 k-points): 36 s on 4 vCPUs (Intel Xeon)."]}}